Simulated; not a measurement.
{"formula": "Y2AlGe", "space_group": "Amm2", "property": "magnetic ground state among collinear orders", "method": {"name": "r²SCAN", "program": "dft", "known_error": "On metals with no moment on V to Ni or in an f shell in our tests, it told rightly whether a magnet has a net moment or is an antiferromagnet in 4 of 7, gave moments to 7 of 18 that have no magnetic order, and made weak magnets' moments several times too large. Its competing phases and elements may have used any of our builds. Put on one zero, their energies agreed within 0.13 meV per atom in nine of ten, but about one magnetic run in fifty ended in another state."}, "notes": ["The moments are spins alone, and a site's is that within a sphere whose radius is about 0.4 of its atom's shortest bond.", "A label such as Y1 counts that element's sites, in the structure's order."], "caution": "Some of these results are doubtful; see the notes after them.", "values": {"magnetic_order": "antiferromagnetic", "kind_of_order_is_decided_in_this_method": true, "net_moment_μB_per_formula_unit": 0.0, "site_moments_μB": {"Y1": [0.11, -0.11], "Y2": [0.1, -0.1]}, "list_of_orders": [{"order": "the ground state's order", "energy_meV_per_magnetic_atom": -8.5}, {"order": "no moments", "energy_meV_per_magnetic_atom": 0}]}, "structure": {"cell": {"a": 4.011, "b": 4.344, "c": 10.932}, "sites": [["Y", "2a", 0, 0, 0], ["Y", "2b", 0.5, 0, 0.2834], ["Al", "2a", 0, 0, 0.7142], ["Ge", "2b", 0.5, 0, 0.5652]], "relaxed_in": "r²SCAN", "starting_structure": "a calculated one, made by putting other elements into a structure from the Materials Project or the Crystallography Open Database and relaxing it with the learned potential PET-OMat"}, "ground_state": {"method": "r²SCAN", "program": "dft", "energy_above_hull_meV_per_atom": 19}, "notes_on_the_results": {"notes": ["By their coarse meshes of k-points, the list's energies can be several meV off.", "Spins are opposed in all of the Y1–Y2 pairs at 3.69 Å and in none at 3.79 Å. The spins form alternating (012) layers, 1.7 Å apart. Only some starts reach its moments, and DFT often gives such a metal moments that the real one lacks, so this one's may not be real.", "This is the lowest state found from eight collinear starts. The list's distances and energies, per Y, are from rougher runs with fewer k-points, on the structure relaxed from parallel spins. With the two compared states relaxed and with the full k-points, this state lies 10.6 meV per Y below the state without moments."]}}